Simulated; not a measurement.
{"formula": "K2La2O(BO3)2", "space_group": "P2_1/c", "property": "spin–orbit splittings at the band edges", "method": {"name": "r²SCAN with spin–orbit coupling", "program": "dft", "known_error": "In our tests on 11 semiconductors with no atom heavier than tellurium, r²SCAN's split-off energies were typically 5% under the measured ones (in Carrier and Wei, arXiv:cond-mat/0403409), while its gaps are usually too narrow, and its spin splittings have had only one test against measurement (Sakano et al., arXiv:1205.3005)."}, "notes": ["The bands, and so the gap, were made self-consistent with spin–orbit coupling, with no atom moved.", "The crystal has an inversion, which with time reversal keeps every level twofold, so no band's spins are split.", "Coordinates of k are in the reciprocal axes of the conventional cell.", "The remaining notes are on the crystal's structure and ground state.", "The gap in r²SCAN is typically 20 to 30% too narrow, by our tests."], "values": {"r²SCAN_gap_without_the_coupling_eV": 4.78, "r²SCAN_gap_with_the_coupling_eV": 4.78, "valence_top_at": "zone-boundary point k = (0.5, 0, 0)", "conduction_bottom_at": "Γ", "valence_spin_splitting_meV": 0, "valence_spin_splitting_coefficient_α_eV_Å": 0, "conduction_spin_splitting_meV": 0, "conduction_spin_splitting_coefficient_α_eV_Å": 0}, "structure": {"cell": {"a": 11.423, "b": 6.699, "c": 10.832, "beta": 117.26}, "sites": [["K", "4e", 0.0327, 0.0624, 0.2647], ["K", "4e", 0.1173, 0.7445, 0.0549], ["La", "4e", 0.321, 0.0824, 0.9142], ["La", "4e", 0.4802, 0.5463, 0.1795], ["B", "4e", 0.1941, 0.2469, 0.0879], ["B", "4e", 0.3029, 0.6536, 0.8537], ["O", "4e", 0.121, 0.1496, 0.9641], ["O", "4e", 0.1406, 0.1525, 0.6605], ["O", "4e", 0.1988, 0.7455, 0.8585], ["O", "4e", 0.332, 0.2424, 0.1388], ["O", "4e", 0.3495, 0.0327, 0.4118], ["O", "4e", 0.3659, 0.7491, 0.287], ["O", "4e", 0.4731, 0.6193, 0.5978]], "relaxed_in": "r²SCAN", "starting_structure": "a calculated one from the Materials Project"}, "ground_state": {"method": "r²SCAN", "program": "dft", "energy_above_hull_meV_per_atom": 0, "magnetic_order": "none"}, "notes_on_the_results": {"notes": ["Without the coupling, neither edge is a threefold level that lies clear of the other bands, so no split-off energy is given."]}, "run_times": {"this_property": ["r²SCAN+SOC single point with band energies (52 atoms, 18 k-points, with a search for the band edges over many further k-points): 70 s on 16 vCPUs (AMD EPYC)."]}}